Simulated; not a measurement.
{"fragment": "OSiO", "formula": "SiO2", "face": "NiAl(110)", "about": "Part of a survey of atoms and small clusters of C, B, Si and P, some with N or O, which a precursor or co-reactant might leave in the thermal atomic layer deposition of NiAl on itself. The slab was cut from the crystal at rev-vdW-DF2's lattice (a = 2.881 Å), and is 6.2 Å thick, with its lowest 50% of atoms held and Al and Ni outermost. In rev-vdW-DF2 it had the lowest surface energy of 8 endings of 5 low-index faces that aren't polar, each in its smallest cell, at chemical potentials midway between those of the film's equilibria with its two neighbouring solids. In rev-vdW-DF2's tests of this slab with Cl, CO and an adatom, a finer k-mesh than the energies' moved an energy of adsorption by up to 0.02 eV (1.2%), a wider cell (where the site was the same) by 0.01 eV (1.1%), and more held layers by 0.04 eV (2.9%), where the percentages are of those energies' mean size.", "method": "Plane-wave PAW DFT. rev-vdW-DF2 made the structures and vibrations, from starts that learned potentials proposed, and r²SCAN+rVV10, optB88-vdW and RPBE are single points on those structures. optB88-vdW is close kin to rev-vdW-DF2, so their agreement shows little, and RPBE has no dispersion, so it binds large fragments too weakly. A star marks what is adsorbed. Each fragment is alone in its cell on a clean face, where a film that grows is crowded and rough. Energies are electronic, with no zero-point energy unless they say so. The slab is Al32Ni32, with its lowest 32 atoms held, in a cell of 0.94 nm² by 22.5 Å, with a dipole correction. Its k-mesh is 2×2 shifted for structures and 3×3 for energies, which are extrapolated from a Gaussian smearing of 0.2 eV. Each energy had a search for lower electronic states. rev-vdW-DF2's also tested for a magnet, and the other methods have spin only where it found one. Free molecules and solids were relaxed in rev-vdW-DF2 too, in cells and meshes of their own, and each method has one cutoff for them and the slab. Atoms count as bonded within 1.22 times the sum of their covalent radii plus 0.1 Å, and hollows of different stacking aren't told apart. Wavenumbers are with the slab held still, so by the reduced mass the stretch of a bond to one of its atoms is too low, by up to about half where that atom is much the lighter.", "search": "The learned potential PET-MAD relaxed 112 starts, which were made by docking it at random sites. It then tried 64 changes to the lowest. Another learned potential relaxed 144 more starts. DFT relaxed 2 of the proposed structures.", "known_errors": ["Against 9 binding energies of H, O and small molecules on Ru, Rh and Ir, derived from measurements, the mean absolute error was 0.33 eV (29% of the mean size) in rev-vdW-DF2, 0.49 (43%) in r²SCAN+rVV10, 0.33 (29%) in optB88-vdW and 0.29 (25%) in RPBE. In rev-vdW-DF2, all of them were too strong. RPBE's error is mostly that of NH₃ and two alkanes, which it binds too weakly or not at all. In rev-vdW-DF2, 7 differences between them of over 0.2 eV (0.61 on average) were 25% off, and 100% had the right sign. So rev-vdW-DF2 missed our pass mark (0.2 eV and 25%, with differences under 50% off and 85% right in sign). Trends between faces are barely tested. No measured case had a halogen, a precursor or a large ligand, or was on Mo or a compound.", "No measured case had B, Si, P, a bare cluster or a C–C scission, and the error in an energy of formation grows with each atom.", "A random 75 early fragments were searched again, about three times as hard and from another seed. In rev-vdW-DF2 that found a state over 0.1 eV lower (3% of a mean formation energy) in 6 of them, by at most 0.8 eV. The larger ones among them had had about 50 to 65 starts on PET-MAD, where later ones have 112."], "formation_energy_eV": {"reaction": "2 H2O(g) + SiH4(g) → OSiO* + 4 H2(g)", "rev-vdW-DF2": -2.42, "r²SCAN+rVV10": -2.43, "optB88-vdW": -2.61, "RPBE": -1.56, "range": "1.05 eV, 47% of their mean size (0.19 eV without RPBE)", "signs": "agree"}, "in_rev-vdW-DF2": {"bonded": "O to 1 Al (×2); Si to 2 Al and 2 Ni", "bonds_to_the_slab_Å": {"O1–Al(s)": [1.87], "Si2–Ni(s)": [2.28, 2.28], "Si2–Al(s)": [2.53, 2.53], "O3–Al(s)": [1.87]}, "own_bonds_Å": {"O1–Si2": 1.61, "Si2–O3": 1.61}, "bader_charge_e": -1.22, "bader_charges_e": {"O1": -1.6, "Si2": 1.99, "O3": -1.61}, "work_function_eV": {"clean": 4.89, "with_it": 5.39}, "d_band_centre_of_the_bonded_atoms_when_clean_eV": -1.53, "largest_move_of_a_slab_atom_Å": 0.53, "poses_and_their_eV_above_it_on_the_structures_mesh": [["O to 1 Al (×2); Si to 2 Al and 2 Ni", 0.0], ["O to 1 Al; Si to 1 Al and 1 Ni; O to 1 Al and 1 Ni", 0.5]], "structure_Å": "O1 0.00 0.00 2.17; Si2 -1.23 0.86 1.57; O3 -2.45 1.73 2.17; Al(s) 0.64 -0.45 0.47; Al(s) -3.08 2.18 0.47; Ni(s) -0.43 1.99 -0.24; Ni(s) -2.02 -0.26 -0.24"}, "run_times": ["a search for a fragment's poses with the learned potential PET-MAD (67 atoms): 281 s on 16 vCPUs (AMD EPYC).", "relaxations with a learned potential, and not DFT (67 atoms): 28 s on one shared H100.", "rev-vdW-DF2 relaxation of a slab, 3 runs (64 to 67 atoms): 23 to 42 s each on 16 vCPUs (AMD EPYC).", "rev-vdW-DF2 single point on a slab, with a search for lower electronic states, 3 runs (64 to 67 atoms): 11 to 517 s each on 16 vCPUs (AMD EPYC, Intel Xeon).", "r²SCAN+rVV10 single point on a slab, with a search for lower electronic states, 2 runs (64 to 67 atoms): 71 to 97 s each on 16 vCPUs (AMD EPYC).", "optB88-vdW single point on a slab, with a search for lower electronic states, 2 runs (64 to 67 atoms): 18 to 114 s each on 16 vCPUs (AMD EPYC, Intel Xeon).", "RPBE single point on a slab, with a search for lower electronic states, 2 runs (64 to 67 atoms): 17 to 20 s each on 16 vCPUs (AMD EPYC).", "rev-vdW-DF2 force constants of an adsorbate by finite differences in the DFT code (67 atoms): 202 s on 16 vCPUs (Intel Xeon)."]}